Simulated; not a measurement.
{"formula": "Li2NiH5", "space_group": "Cmcm", "property": "relaxed structure and formation energy", "method": {"name": "r²SCAN", "program": "dft", "known_error": "On compounds other than oxides and halides in our tests, it missed measured formation enthalpies by 0.06 eV per atom and volumes by 1.6% on average. Its competing phases and elements may have used any of our builds. Put on one zero, their energies agreed within 0.13 meV per atom in nine of ten, but about one magnetic run in fifty ended in another state."}, "notes": ["A learned potential took the relaxation's first steps, and DFT finished it. No distortion of lower symmetry was looked for, except any that an order of spins or orbitals brings, so the crystal may be unstable against one.", "The hull is built from a list of measured and predicted phases of these elements, in the same method. Most of those were relaxed by a learned potential and then loosely by DFT, which in a few left the potential's cell as it was.", "In our tests the cohesive energies of 22 transition metals missed by 0.4 eV per atom on average, and a compound carries its elements' errors in proportion.", "The formation energy leaves out zero-point energy, which matters with so much hydrogen.", "A label such as H1 counts that element's sites, in the structure's order.", "The formation energy is relative to bcc Li, ferromagnetic fcc Ni and H₂ molecules.", "Our list of phases has no other structure of this formula, so none was compared.", "Its gap is called direct or indirect in the zone of the magnetic cell, which is twice as large as the crystal's primitive cell and folds its bands.", "r²SCAN can choose the wrong magnetic order, or give one to a crystal that really has none."], "caution": "Some of these results are doubtful; see the notes after them.", "values": {"formation_energy_eV_per_atom": -0.252, "energy_above_hull_meV_per_atom": 49, "cohesive_energy_eV_per_atom": 2.69, "band_gap_eV": 0.08, "gap_is_direct": false, "least_direct_gap_eV": 0.18, "density_g_per_cm3": 2.02, "volume_Å3_per_atom": 7.96, "magnetic_order": "antiferromagnetic", "kind_of_order_is_decided_in_this_method": true, "net_moment_μB_per_formula_unit": 0.0, "dimensions_of_bonding": 3, "is_polar": false, "nearest_neighbours_Å": {"Ni–H": 1.49, "Li–H": 1.83}, "neighbours": {"Li": "6 H at 1.83 to 2.07 Å", "Ni": "6 H (2 at 1.49, 2 at 1.50 and 2 at 1.73 Å) [NiH₆ octahedron, uneven bonds, angles 87 to 93°]", "H1": "2 Ni at 1.73 Å (178° apart) and 2 Li at 2.07 Å", "H2": "1 Ni at 1.49 Å and 2 Li at 1.87 and 1.90 Å", "H3": "1 Ni at 1.50 Å and 3 Li (2 at 1.83 and 1 at 2.07 Å)"}, "shortest_distances_of_other_pairs_Å": {"Li–Ni": 2.71, "Li–Li": 2.78, "Ni–Ni": 3.46}, "lowest_mixture_of_other_formulas": [{"formula": "Li2NiH4", "space_group": "I4/mmm", "share_of_atoms": 0.875, "formation_energy_eV_per_atom": -0.343, "structure_is_from": "Alexandria"}, {"formula": "H2", "share_of_atoms": 0.125}], "energy_above_that_mixture_meV_per_atom": 49}, "structure": {"cell": {"a": 3.458, "b": 8.949, "c": 8.233}, "sites": [["Li", "8f", 0, 0.1498, 0.0811], ["Ni", "4c", 0, 0.8235, 0.25], ["H", "4c", 0, 0.321, 0.25], ["H", "8f", 0, 0.0552, 0.626], ["H", "8f", 0, 0.2922, 0.6176]], "relaxed_in": "r²SCAN", "before_relaxation": {"source": "a calculated one from the Alexandria database", "space_group": "Cmcm", "cell": {"a": 3.485, "b": 9.008, "c": 8.236}, "sites": [["Li", "8f", 0, 0.1511, 0.0811], ["Ni", "4c", 0, 0.8246, 0.25], ["H", "4c", 0, 0.3231, 0.25], ["H", "8f", 0, 0.0531, 0.6253], ["H", "8f", 0, 0.2917, 0.6163]]}}, "notes_on_the_results": {"notes": ["Through its 6 H, Li shares edges with 3 Li and 3 Ni, and corners with 3 Li (Li–H–Li 84 to 142°) and 1 Ni. Through its 6 H, Ni shares edges with 6 Li, and corners with 2 Li and 2 Ni (Ni–H–Ni 178°).", "In r²SCAN, a gap as narrow as this crystal's is often half the real one, or less."]}, "run_times": {"relaxation_and_ground_state": ["The learned potential PET-OMat, first guess at the structure, which DFT may not use (16 atoms): 8 s on 4 vCPUs (Intel Xeon).", "r²SCAN single point, 5 runs (16 atoms): from 9 s (80 k-points, spin-polarised) to 29 s (240 k-points, spin-polarised, light settings) on 4 vCPUs (Intel Xeon), summing to 73 s.", "r²SCAN single point, 10 runs: from 7 s (32 atoms, 144 k-points, spin-polarised, light settings) to 36 s (32 atoms, 400 k-points, spin-polarised) on 16 vCPUs (Intel Xeon), summing to 2.6 min.", "r²SCAN relaxation (16 atoms, 324 k-points, 7 steps): 13 s on 16 vCPUs (Intel Xeon).", "r²SCAN single point with band energies, 4 runs (32 atoms, 400 k-points, spin-polarised): from 38 s (bands at 46 k-points) to 66 s (bands at 162 k-points) on 16 vCPUs (Intel Xeon), summing to 3.3 min.", "Together these used 1.7 vCPU-hours."]}}